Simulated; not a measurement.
{"formula": "Cr3Nb(PO4)6", "space_group": "R3", "property": "orbital make-up of the electronic states", "method": {"name": "r²SCAN+U (U = 1 eV on Cr), with Löwdin's projections of the states", "program": "our DFT code", "known_error": "In our tests on eleven compounds of Cr to Ni, VASP's U, which acts on other orbitals than our DFT code's, gave the d states 1 to 9 points more of the valence edge, in one made the lowest empty state another band's, and moved the d states' centre up by up to 0.4 eV and the anion's p down by up to 0.6 in the five where those were compared, while another choice of orbitals often changes a share by 10 to 60% of itself."}, "notes": ["Our DFT code projects the states on free atoms' orbitals, made orthogonal by Löwdin's method, and our own script averages over energy, so counts and shares are approximate.", "A shell's centre is the mean energy of the middle 80% of its filled states, over all its element's atoms, and its marks are the means around their 10% and 90% points. Its count includes its share of the bonds, so a formally empty shell has one too.", "What a shell has below the lowest energy that is counted, as in the 2s bands of N, O and F, is left out, so its count can be short.", "Energies are from the valence-band top, and states are counted down to −12 eV. A shell may have gaps between its marks, so its centre is a mean and needn't be a level. Weight in a distant band can pull a mark far out, and the centre too.", "The U lowers the filled states of the shell that it acts on and raises the empty ones, so these figures depend on its size.", "The shares of the highest filled and the lowest empty state are means over any states that are degenerate with them. Those within 0.3 eV can differ, since a flatter band nearby can outweigh that state.", "The rest of the states lies in shells that aren't named, such as most elements' outer s, or in no orbital, as between the atoms. Most metals' empty p shells aren't projected on, so their neighbours' counts and shares take in part of that weight.", "The remaining notes are on the crystal's structure and ground state.", "r²SCAN+U can choose the wrong magnetic order, or give one to a crystal that really has none."], "caution": "The crystal's structure or ground state is in some doubt; see the notes after the results.", "values": {"filled_shells": {"Cr 3d": {"electrons_per_atom": 3.9, "centre_eV": -3.58, "lower_mark_eV": -7.0, "upper_mark_eV": -0.5}, "Nb 4d": {"electrons_per_atom": 2.5, "centre_eV": -5.13, "lower_mark_eV": -8.8, "upper_mark_eV": -2.2}, "P 3p": {"electrons_per_atom": 1.0, "centre_eV": -5.6, "lower_mark_eV": -7.0, "upper_mark_eV": -2.4}, "O 2p": {"electrons_per_atom": 4.9, "centre_eV": -3.39, "lower_mark_eV": -7.1, "upper_mark_eV": -0.9}}, "shares_within_0.3_eV_of_the_valence_band_top_percent": {"O 2p": 64, "Cr 3d": 32, "P 3p": 1, "the rest": 3}, "shares_within_0.3_eV_of_the_conduction_band_bottom_percent": {"O 2p": 53, "Cr 3d": 42, "P 3p": 1, "the rest": 4}, "shares_of_the_highest_filled_state_percent": {"O 2p": 60, "Cr 3d": 36, "the rest": 3}, "shares_of_the_lowest_empty_state_percent": {"O 2p": 49, "Cr 3d": 44, "P 3p": 2, "Nb 4d": 1, "the rest": 4}, "other_spins_edge_below_the_valence_band_top_eV": 0.54, "other_spins_edge_above_the_conduction_band_bottom_eV": 2.3, "top_and_bottom_have_opposite_spins": false}, "structure": {"cell": {"a": 8.313, "c": 21.747}, "sites": [["Cr", "3a", 0, 0, 0], ["Cr", "3a", 0, 0, 0.2137], ["Cr", "3a", 0, 0, 0.5041], ["Nb", "3a", 0, 0, 0.721], ["P", "9b", 0.0061, 0.2879, 0.6067], ["P", "9b", 0.011, 0.7287, 0.1105], ["O", "9b", -0.0135, 0.7996, 0.7703], ["O", "9b", 0.018, 0.8232, 0.0494], ["O", "9b", 0.0641, 0.2142, 0.2612], ["O", "9b", 0.0753, 0.2112, 0.5558], ["O", "9b", 0.1479, 0.4716, 0.3338], ["O", "9b", 0.1546, 0.4919, 0.6144], ["O", "9b", 0.1928, 0.7322, 0.8292], ["O", "9b", 0.2028, 0.7545, 0.123]], "relaxed_in": "r²SCAN+U (U = 1 eV on Cr)", "starting_structure": "a calculated one from the Alexandria database"}, "ground_state": {"method": "r²SCAN+U", "program": "our DFT code", "energy_above_hull_meV_per_atom": 55, "magnetic_order": "ferromagnetic"}, "notes_on_the_results": {"notes": ["The remaining notes are on the crystal's structure and ground state.", "The Cr ions lie on a symmetry axis and, by a rough count from the net moment, may have their d level partly filled, and no run started from a Jahn–Teller distortion that alternates from ion to ion. So r²SCAN+U could have missed a gap that needs such a distortion, or an order of the orbitals or charges.", "The electrons with a U may settle in several states, and this is the lowest that a search found in this cell.", "In our tests on oxides of tetravalent or pentavalent Cr, so narrow a gap in r²SCAN with a U was typically a quarter of HSE06's. So it may be several times too narrow, though the only one that we could set against measurement was too wide."]}, "run_times": {"this_property": ["Our DFT code, r²SCAN+U single point with density of states (34 atoms, 5×5×5 k-mesh, 8×8×8 k-mesh for the density of states, spin-polarised): 4.9 min on 16 vCPUs (AMD EPYC)."]}}